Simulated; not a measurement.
{"property": "capture of carriers at a defect's level", "host": "monoclinic HfO₂", "formula": "HfO2", "space_group": "P2_1/c", "defect": "Sn on a site of Hf next to Sn on a site of Hf", "symbol": "Sn_Hf–Sn_Hf", "level": "(-1/-2)", "series": ["Capture at the levels of Sn_Hf–Sn_Hf in monoclinic HfO₂", "Capture at the (-1/-2) level of Sn_Hf in monoclinic HfO₂, alone and with a neighbouring defect"], "method": "Every value is calculated by DFT, and not measured, in our plane-wave PAW DFT code. Each is under its method's name: the screened hybrid HSE06; DD-r²SCAN, which is r²SCAN with a share of 1/ε∞ = 0.22 of unscreened exact exchange; the middle-range hybrid HISS; or plain r²SCAN, whose gap is too narrow. The cell has 144 sites, on r²SCAN's lattice, with one mean-value k-point and smooth cutoffs centred on 510 eV (HSE06 and HISS) and 540 eV (DD-r²SCAN and r²SCAN). Each charge's start came from a search of many sites, shapes and spins in r²SCAN and HSE06, on an earlier build. HSE06 relaxed those starts. To find two states that a downhill path joins, one charge's structure is then given the other charge and relaxed. Each method relaxed both states at those spins, and followed each along the line through the minima, with closed shells kept unpolarised. Lower electronic states were searched for at both minima's structures, and not at the other points. The points take a looser SCF tolerance than the default, which moved a test's energy by under 0.2 meV. Where the carrier leaves its orbital on the defect, the difference of the two curves is extended as a straight line. Levels have Kumagai and Oba's correction (Phys. Rev. B 89, 195205), and count from that method's own band edges. The ions beyond the cell are added, as a second vibration that a point charge displaces, to the relaxation energies, Huang–Rhys factors, light, barriers and cross-sections. Cross-sections follow Alkauskas, Yan and Van de Walle (Phys. Rev. B 90, 075202), on each method's anharmonic curves. All take HSE06's electron–phonon coupling with the bands within 26 meV of the edge, uncorrected for the cell's charge, and a point charge's Sommerfeld factor at HSE06's harmonic mean mass. That analysis is by our own code. There is no spin–orbit coupling, dispersion term, vibrational entropy or narrowing of the gap by vibrations.", "lab_check": {"result": "This kind missed most of the marks that were set before it was compared with measurements. Only its levels passed. The figures are HSE06's, mostly for Si, Ge and GaN, and no gate oxide or silicon nitride was checked.", "levels": "Passed in HSE06 and DD-r²SCAN, and missed in the other two. 55 of 57 were found, and missed by 0.13 eV on average (10% of the gap), and by up to 0.67. DD-r²SCAN's missed by 0.13, HISS's by 0.18 and r²SCAN's by 0.28. Differences within a host missed by 0.14 eV, which is 90% of their mean size, though those over 0.2 eV had the right sign in 93% of pairs. The only three in oxides (Ga₂O₃ and ZnO) were all about 0.4 eV too shallow (34 to 71% of their depth). HSE06's gaps of GaN and AlN are 8% too narrow, and the other hybrids' 5 to 16% too wide. Oxides' gaps may be further off.", "relaxation_energies": "Missed. 20 were too large by 0.17 eV on average (53% of the measured mean), as an offset and not a factor, and the other hybrids' were larger still. In GaN about 0.07 eV of that comes from how the measured ones are defined. Changes within a host were good to 28%, and those over 0.1 eV had the right sign in 96% of pairs. Ten phonon energies were 37% too low, largely as they leave out the ions beyond the cell.", "light": "Missed. All 16 energies were too low, by 0.45 eV on average (17%; DD-r²SCAN's missed by 12% and HISS's by 11%) and by up to 1.3 in ZnO, though changes over 0.2 eV within a host all had the right sign. Ten widths in GaN were within 11% on average, but their order was unreliable.", "cross_sections": "Missed badly. 30 of 44 got a value. The 16 that release under three times their relaxation energy were off by a median factor of 10, and by up to 10⁵. The other 14 were off by a median factor of about 6,000, and by up to 10¹⁰ or more, nearly all too low, as were all 7 at attractive centres.", "barriers": "Missed. The cross-sections' own had a value for only 11, which missed by 0.02 eV on average, or as much as their size. Of the 16 classical barriers on the curves, 8 were under 0.1 eV, and the rest were 0.12 to 2.3 eV. So a high barrier or a small cross-section here doesn't show that the real capture is slow."}, "known_error": "A random sample, of 69 levels of 25 defects, was repeated in HSE06 in a cell about twice as large, at one k-point. In gaps over 2 eV the levels moved by 0.3% of the gap on average, the relaxation energies by 1.5% of their mean and the barriers by 5% of theirs. In narrower gaps those were 1.3%, 7% and 27%, the last mostly in a few cases. Cross-sections typically moved under twofold, but at worst by over 10⁵ (in Ge). By the later, fuller set of those repeats, about one in nine distances between the minima, and one in seven Huang–Rhys factors, moved by 10% or more. Searching 26 crossings in all coordinates changed their barriers by about 20% of their mean, and lowered 5 by over 0.1 eV. In a small cell, VASP's HSE06 repeated 172 sums of the two relaxation energies to 0.3% of their mean in the wider gaps, and to 0.5% in the narrower. In one more it ended in another electronic state, and was 55% higher. A barrier that rests on an extended curve is rough. Searching 61 defects again, with three times the random moves, found a lower state at 7 of their 183 stable charges (4%).", "definitions": "Q is the mass-weighted distance along the straight line from the higher charge's minimum (x = 0) to the lower's (x = 1). A charge's relaxation energy is its energy at the other's structure above its own minimum. Its phonon energy is from the cell's curvature along Q about that minimum, and its Huang–Rhys factor counts the phonons in its relaxation. A barrier on the curves is the least classical energy at which the two states meet, with the carrier at its band's edge. Tunnelling or a crossing off the line can make a real activation energy far lower, and a repulsive centre's field adds to it. Marcus's is (released − λ)²/4λ, for the mean relaxation energy λ, where the two are within twofold. A capture is inverted if it releases more than the final charge's relaxation energy. Light's energies are vertical ones, between the level and that band's edge. They're given where they lie in the gap and both charges keep the carrier on the defect, and don't show that it glows. A width is at half height, for a Gaussian. It takes one vibration along the line for all those in the cell, and so is narrower than they would give wherever soft and stiff ones both take part. A cross-section is for direct capture by many phonons alone, into one final structure, and is the coefficient over √(3kT/m), with the density-of-states mass. It leaves out capture through excited or hydrogen-like states, other vibrations, Auger capture and light, so a real one can be far larger. The carrier is taken to be in its band, though many oxides trap holes by themselves. A host's atom between the sites, with an empty site beside it, has sometimes just swung aside by about 1 Å, with its bonds whole. A small v is a vacancy.", "notes_with_values_in_HSE06_unless_they_name_another_method": ["In this host HSE06 traps a hole with no defect, about 0.11 eV from its band's edge. So a defect binds one only by as much as its level is deeper than that.", "Some of these results are doubtful; see the notes after them."], "band_gap_eV": {"HSE06": 5.72, "DD-r²SCAN": 6.58, "HISS": 6.58, "r²SCAN": 4.59}, "level_above_valence_band_eV": {"HSE06": 4.22, "DD-r²SCAN": 4.76, "HISS": 4.9, "r²SCAN": 3.53}, "distance_between_the_minima_u½Å": {"HSE06": 2.26, "DD-r²SCAN": 2.39, "HISS": 2.32, "r²SCAN": 2.31}, "longest_move_of_an_atom_Å": {"HSE06": 0.19, "DD-r²SCAN": 0.21, "HISS": 0.21, "r²SCAN": 0.19}, "part_of_each_relaxation_energy_from_ions_beyond_the_cell_eV": 0.28, "states": [{"charge": -1, "net_spin_μB": 1, "structure_in_HSE06": "One Sn lies on a 7-fold site of Hf, with 7 O at 2.08 to 2.54 Å. One Sn lies on a 7-fold site of Hf, with 7 O at 2.00 to 2.56 Å. Those two atoms are 3.82 Å apart.", "relaxation_energy_eV": {"HSE06": 1.17, "DD-r²SCAN": 1.23, "HISS": 1.29, "r²SCAN": 1.09}, "phonon_energy_meV": {"HSE06": 39, "DD-r²SCAN": 38, "HISS": 41, "r²SCAN": 36}, "Huang_Rhys_factor": {"HSE06": 26.0, "DD-r²SCAN": 28.0, "HISS": 28.0, "r²SCAN": 26.0}}, {"charge": -2, "net_spin_μB": 0, "structure_in_HSE06": "One Sn lies on a 7-fold site of Hf, with 7 O at 2.15 to 2.64 Å. One Sn lies on a 7-fold site of Hf, with 6 O at 1.97 to 2.13 Å. Those two atoms are 3.78 Å apart.", "relaxation_energy_eV": {"HSE06": 1.09, "DD-r²SCAN": 1.16, "HISS": 1.24, "r²SCAN": 0.96}, "phonon_energy_meV": {"HSE06": 37, "DD-r²SCAN": 36, "HISS": 39, "r²SCAN": 35}, "Huang_Rhys_factor": {"HSE06": 25.0, "DD-r²SCAN": 28.0, "HISS": 28.0, "r²SCAN": 23.0}}], "electron_capture": {"reaction": "Sn_Hf–Sn_Hf(-1) + e⁻ → Sn_Hf–Sn_Hf(-2)", "centre": "repulsive", "energy_released_eV": {"HSE06": 1.5, "DD-r²SCAN": 1.82, "HISS": 1.67, "r²SCAN": 1.05}, "barrier_on_the_curves_eV": {"HSE06": 0.05, "HISS": 0.05, "r²SCAN": 0.0}, "Marcus's_barrier_eV": {"HSE06": 0.03, "DD-r²SCAN": 0.08, "HISS": 0.03, "r²SCAN": 0.0}, "emitted_light_eV": {"HSE06": 0.4, "DD-r²SCAN": 0.66, "HISS": 0.44, "r²SCAN": 0.1}, "its_width_at_0_K_eV": {"DD-r²SCAN": 0.52}, "absorbed_light_that_frees_the_carrier_eV": {"HSE06": 2.67, "DD-r²SCAN": 3.06, "HISS": 2.97, "r²SCAN": 2.14}, "direct_multiphonon_cross_section_at_300_K_cm²": {"HSE06": 1.8e-16, "DD-r²SCAN": 3.3e-17, "HISS": 1.7e-16, "r²SCAN": 5.9e-16}, "its_range_among_the_hybrids_in_decades": 0.7, "in_HSE06": {"coupling_eV_per_u½Å": 0.064, "coupling_taken_at": "Sn_Hf–Sn_Hf(-2)", "Sommerfeld_factor_at_300_K": 0.009, "coefficient_at_300_K_cm³_per_s": 1.6e-09, "cross_section_cm²": {"150 K": 3.5e-17, "450 K": 3.9e-16}, "its_activation_energy_near_300_K_eV": 0.05}}, "hole_capture": {"reaction": "Sn_Hf–Sn_Hf(-2) + h⁺ → Sn_Hf–Sn_Hf(-1)", "centre": "attractive", "energy_released_eV": {"HSE06": 4.22, "DD-r²SCAN": 4.76, "HISS": 4.9, "r²SCAN": 3.53}, "barrier_on_the_curves_eV": {"DD-r²SCAN": "over 2.5", "HISS": "over 2.5"}, "Marcus's_barrier_eV": {"HSE06": 2.11, "DD-r²SCAN": "over 2.5", "HISS": "over 2.5", "r²SCAN": 1.54}, "emitted_light_eV": {"HSE06": 3.05, "DD-r²SCAN": 3.52, "HISS": 3.61, "r²SCAN": 2.44}, "its_width_at_0_K_eV": {"HSE06": 0.56, "DD-r²SCAN": 0.56, "HISS": 0.58, "r²SCAN": 0.53}, "absorbed_light_that_frees_the_carrier_eV": {"HSE06": 5.32, "DD-r²SCAN": 5.92, "HISS": 6.14, "r²SCAN": 4.49}, "doubts_on_the_cross_section": "In HSE06 the capture releases over three times its relaxation energy, where one vibration gives far too little, and other routes usually take over. An attractive centre often captures much faster through its hydrogen-like states.", "direct_multiphonon_cross_section_at_300_K_cm²": {"HSE06": "under 1e-24", "DD-r²SCAN": "under 1e-24", "HISS": "under 1e-24", "r²SCAN": "under 1e-24"}, "in_HSE06": {"coupling_eV_per_u½Å": 0.0007, "coupling_taken_at": "Sn_Hf–Sn_Hf(-1)", "Sommerfeld_factor_at_300_K": 30.0}}, "agreement_between_methods": {"the_level_lies": {"in the gap's upper half": "HSE06, DD-r²SCAN, HISS and r²SCAN"}, "the_lower_barrier_on_the_curves_is": {"the electron's": "HSE06, DD-r²SCAN, HISS and r²SCAN"}, "the_electron's_capture_is": {"inverted": "HSE06, DD-r²SCAN, HISS and r²SCAN"}, "the_hole's_capture_is": {"inverted": "HSE06, DD-r²SCAN, HISS and r²SCAN"}, "range_of_λ_among_the_hybrids_as_percent_of_its_mean": 11}, "atoms_in_HSE06": {"orbital_that_takes_the_carrier": "By Löwdin's projections at x = 0.5 and one k-point, which can make like atoms differ, it has 50% on Sn1 (mostly s), 6% on O9 (mostly p), 5% on O1 (mostly p) and 5% on O4 (mostly p), and 3% on the half of the atoms that is furthest from the defect.", "bonds_and_near_distances_that_change_most_Å_from_-1_to_-2": ["O11–Sn1 2.390 → 2.585", "O10–Sn1 2.356 → 2.550", "O9–Sn1 2.305 → 2.487", "O12–Sn1 2.539 → 2.637", "O7–Sn1 2.135 → 2.229", "O1–Sn1 2.083 → 2.169"], "columns": "atom | place at x = 0, in Å from the defect's middle | move to x = 1, in Å | moments at x = 0 and 1, in μB | Bader charges likewise", "nearest_atoms": ["Sn1 | -1.36 1.31 0.28 | 0.06 -0.02 -0.04 | 0.40 0.00 | 2.09 1.55", "Sn2 | 1.36 -1.31 -0.28 | 0.00 -0.03 -0.03 | 0.01 0.00 | 2.61 2.61", "O1 | 0.40 0.23 0.57 | 0.17 0.00 0.01 | 0.06 0.00 | -1.33 -1.35", "O2 | -0.37 -2.32 -0.50 | -0.02 0.01 0.00 | 0.00 0.00 | -1.35 -1.36", "O3 | 2.05 -2.62 1.19 | 0.01 0.02 0.00 | 0.00 0.00 | -1.38 -1.39", "O4 | -0.32 2.94 -0.50 | 0.01 0.11 0.00 | 0.07 0.00 | -1.34 -1.35", "O5 | 0.62 -0.58 -2.11 | -0.01 -0.01 -0.01 | 0.00 0.00 | -1.36 -1.36", "O6 | 2.93 -0.15 -1.13 | 0.01 -0.01 0.00 | 0.00 0.00 | -1.39 -1.40", "O7 | -0.71 2.03 2.18 | 0.03 0.02 0.06 | 0.04 0.00 | -1.35 -1.36", "O9 | -2.22 -0.18 -1.26 | -0.10 -0.11 -0.12 | 0.09 0.00 | -1.38 -1.39", "O10 | -2.65 -0.26 1.48 | -0.12 -0.09 0.05 | 0.05 0.00 | -1.39 -1.38", "O11 | -3.14 2.54 1.30 | -0.09 0.06 0.07 | 0.05 0.00 | -1.40 -1.40", "O12 | -2.72 2.50 -1.50 | -0.04 0.04 -0.06 | 0.04 0.00 | -1.39 -1.39"]}, "curves_in_HSE06": {"columns": "x | Q in u½Å | the cell's energy in eV above its own minimum, of Sn_Hf–Sn_Hf(-1) | of Sn_Hf–Sn_Hf(-2). Brackets mark a point that the curve leaves out, as one charge's electrons are changing their state there or before it, and a dash one that wasn't obtained.", "points": ["-2.17 | -4.90 | 3.511 | –", "-1.37 | -3.10 | 1.232 | (2.915)", "-0.81 | -1.83 | 0.561 | (2.112)", "-0.39 | -0.88 | 0.139 | 1.440", "0.00 | 0.00 | 0.000 | 0.810", "0.25 | 0.56 | 0.058 | 0.469", "0.50 | 1.13 | 0.229 | 0.212", "0.75 | 1.69 | 0.508 | 0.053", "1.00 | 2.26 | 0.888 | 0.000", "1.41 | 3.17 | 1.700 | 0.139", "1.85 | 4.17 | 2.819 | 0.592", "2.31 | 5.22 | 4.219 | 1.386", "2.82 | 6.37 | 5.914 | 2.581"]}, "host_crystal": {"primitive_cell_Å": ["5.1136 0.0000 -0.0068", "0.0000 5.1816 0.0000", "-0.8647 0.0000 5.2237"], "supercell_matrix": [[-1, 2, -1], [1, 2, 1], [2, -1, -1]], "nearest_image_Å": 12.4, "means_over_directions_in_r²SCAN": {"optical_permittivity": 4.55, "static_permittivity": 17.6, "mean_longitudinal_optical_phonon_meV": 83}, "masses_of_one_band_and_valley_in_HSE06": {"electron": {"density_of_states": 1.6, "harmonic_mean": 1.3}, "hole": {"density_of_states": 3.1, "harmonic_mean": 2.7}}}, "notes_on_the_results": {"notes_with_values_in_HSE06_unless_they_name_another_method": ["Sn_Hf–Sn_Hf(-1) is never the lowest charge (a negative U), by at least 0.25 eV: 0 and -2 are equal at 4.48 eV from the valence band's edge."]}, "run_times": ["HSE06 relaxation and search for lower electronic states in our DFT code, 3 runs (144 atoms): 31 to 37 s each on one H100.", "HSE06 in our DFT code: both charges' relaxations, the points of both curves, and the searches for lower electronic states (144 atoms): 218 s on one H100.", "HSE06 relaxation of the perfect supercell, and band edges in the primitive cell, in our DFT code (144 atoms): 19 s on one H200.", "HSE06 electron–phonon couplings with the band edges in our DFT code (144 atoms): 162 s on one H100.", "DD-r²SCAN in our DFT code: both charges' relaxations, the points of both curves, and the searches for lower electronic states (144 atoms): 295 s on one H100.", "DD-r²SCAN relaxation of the perfect supercell, and band edges in the primitive cell, in our DFT code (144 atoms): 17 s on one H200.", "HISS in our DFT code: both charges' relaxations, the points of both curves, and the searches for lower electronic states (144 atoms): 295 s on one H100.", "HISS relaxation of the perfect supercell, and band edges in the primitive cell, in our DFT code (144 atoms): 49 s on one H200.", "r²SCAN in our DFT code: both charges' relaxations, the points of both curves, and the searches for lower electronic states (144 atoms): 1,110 s on 32 vCPUs (AMD EPYC 9755).", "r²SCAN relaxation of the perfect supercell, and band edges in the primitive cell, in our DFT code (144 atoms): 20 s on 32 vCPUs (AMD EPYC)."]}